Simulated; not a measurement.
{"formula": "AlPoCl", "space_group": "Pnnm", "property": "refractive index and optical absorption", "method": {"name": "r²SCAN with spin–orbit coupling, by independent particles, with the shift that would give HSE06's gap without the coupling, and without excitons, local fields or phonons", "program": "dft", "known_error": "In our tests it missed 15 measured gaps of compounds of Tl, Pb or Bi by 0.4 eV on average, mostly too low, and eight refractive indices were 4% too high."}, "notes": ["Each transition is smeared by 0.1 eV, which limits how well an onset is placed.", "Local fields would lower the index and the absorption most for light polarised perpendicular to its layers. In our tests on four layered semiconductors, that index less the one within the layers was 0.2 to 0.6 too high, so a large birefringence may be half the real one, and a small one many times too small or of the wrong sign.", "The remaining notes are on the crystal's structure and ground state.", "Nearly all the compounds of Po from which the hull is built are copies of like elements' compounds, so a missing competing phase is likelier than usual.", "Without spin–orbit coupling, the gap in r²SCAN+rVV10 of a compound of Pb, Bi or Po can be far wider than the real one, as it is in PbTe and Bi₂Te₃.", "With spin–orbit coupling a gap in r²SCAN+rVV10 is usually too narrow, so it needn't be nearer the real one than the gap without."], "structure": {"cell": {"a": 5.969, "b": 14.698, "c": 4.211}, "sites": [["Al", "4g", 0.0298, 0.1828, 0], ["Po", "4g", 0.243, 0.3474, 0], ["Cl", "4g", 0.2613, 0.0719, 0]], "relaxed_in": "r²SCAN+rVV10", "starting_structure": "a guess, made by putting other elements into another crystal's structure, with its cell estimated from like compounds, by learned potentials and a fit to DFT's volumes"}, "values": {"refractive_index_at_long_wavelengths": 2.4, "electronic_permittivity": 5.78, "refractive_index_at_589_nm": 2.64, "refractive_index_at_589_nm_by_polarisation": {"along a": 2.57, "along b": 2.37, "along c": 2.96}, "birefringence_at_long_wavelengths": 0.35, "birefringence_at_589_nm": 0.588, "abbe_number": null, "onset_of_direct_absorption_at_1_per_μm_eV": 2.46, "onset_above_band_gap_eV": 0.02, "onset_of_direct_absorption_at_10_per_μm_eV": 3.04, "direct_absorption_at_589_nm_per_μm": 0, "efficiency_of_an_ideal_solar_cell_0.5_μm_thick_by_direct_absorption_percent": 12.8}, "ground_state": {"method": "r²SCAN+rVV10", "program": "dft", "energy_above_hull_meV_per_atom": 5, "magnetic_order": "none"}, "notes_on_the_results": {"notes": ["Every transition is moved up by 0.26 eV, which without the coupling would make the least direct gap 3.03 eV, as in HSE06. The coupling narrows r²SCAN's least direct gap by 0.59 eV, to 2.18 eV, which the shift makes 2.44 eV. It narrows r²SCAN's band gap by 0.59 eV, and the same change turns the 3.03 eV in HSE06 into 2.44 eV.", "Some polarisation reaches 1 per μm at 2.44 eV, and at 2.77 eV all of them do, a spread of 0.33 eV. By axis, it is first reached at 2.77 eV along a, 2.74 eV along b and 2.44 eV along c.", "Up to 9 eV, the mean ε₂, smoothed by 0.1 eV, has peaks of 7.1 at 4.0 eV and 8.1 at 5.1 eV.", "The mean index rises by 0.2819 from 656 to 486 nm, for an Abbe number of 5.8, which doesn't count, since the crystal absorbs at or near those wavelengths.", "Sunlight (AM1.5G) offers 7.0 mA/cm² above the band gap of 2.44 eV, of which a film 500 nm thick on a mirror, with no reflection at its front, absorbs 6.5. With only the radiative loss of a perfect absorber with that gap, a film's efficiency would be 12.8%.", "Without the coupling, by the same functional and shift, absorption would reach 1 per μm at 3.07 eV, which is 0.04 eV above its band gap of 3.03 eV; the spread between polarisations would be 0.47 eV; the index at 589 nm would be 2.53; the Abbe number would be 10.3; a film's efficiency would be 3.8%."]}, "run_times": {"this_property": ["r²SCAN single point, 2 runs (12 atoms): 19 s (24 k-points) and 42 s (100 k-points) on 4 vCPUs (Intel Xeon).", "r²SCAN single point with band energies (12 atoms, 24 k-points, bands at 57 k-points): 13 s on 16 vCPUs (Intel Xeon).", "r²SCAN single point with band energies (12 atoms, 24 k-points, bands at 4 k-points): 24 s on 4 vCPUs (Intel Xeon).", "HSE06 single point with band energies (12 atoms, 24 k-points, bands at 4 k-points): 18 s on 16 vCPUs (AMD EPYC).", "r²SCAN+SOC single point with band energies (12 atoms, 24 k-points, with a search for the band edges over many further k-points): 2.5 min on 16 vCPUs (AMD EPYC).", "r²SCAN+SOC single point with independent-particle optics (12 atoms, 64 k-points, 1,728-point k-mesh for the optics, 130 empty bands): 37 min on 32 vCPUs (Intel Xeon).", "r²SCAN single point with independent-particle optics (12 atoms, 64 k-points, 1,728-point k-mesh for the optics, 65 empty bands): 3.9 min on 16 vCPUs (Intel Xeon).", "r²SCAN single point with independent-particle optics (12 atoms, 48 k-points, 65 empty bands, k·p interpolation between the k-points): 12 min on 4 vCPUs (Intel Xeon).", "Together these used 22 vCPU-hours."]}}